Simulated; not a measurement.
{"formula": "C6N3S2F8", "space_group": "P-1", "property": "band gap", "method": {"name": "HSE06, without phonons or spin–orbit coupling, but for the values that name the coupling", "program": "dft", "known_error": ""}, "notes": ["Coordinates of k are in the reciprocal axes of the conventional cell."], "values": {"band_gap_eV": 1.31, "gap_type": "direct", "valence_top_at": "zone-boundary point k = (0.5, 0.5, −0.5)", "conduction_bottom_at": "zone-boundary point k = (0.5, 0.5, −0.5)", "least_direct_gap_eV": 1.31, "band_gap_with_spin_orbit_eV": 1.31}, "structure": {"cell": {"a": 5.704, "b": 7.995, "c": 11.453, "alpha": 111.59, "beta": 99.37, "gamma": 91.15}, "sites": [["C", "2i", 0.0542, 0.1297, 0.2114], ["C", "2i", 0.1784, 0.2577, 0.4464], ["C", "2i", 0.219, 0.1094, 0.3187], ["C", "2i", 0.2945, 0.3956, 0.6972], ["C", "2i", 0.3282, 0.2467, 0.5688], ["C", "2i", 0.4262, 0.3566, 0.8098], ["N", "2i", 0.0778, 0.8468, 0.8672], ["N", "2i", 0.3017, 0.2727, 0.8634], ["N", "2i", 0.3435, 0.5909, 0.1525], ["S", "2i", 0.214, 0.6555, 0.0403], ["S", "2i", 0.4609, 0.2278, 0.978], ["F", "2i", 0.0552, 0.7617, 0.5512], ["F", "2i", 0.0601, 0.4003, 0.7008], ["F", "2i", 0.1742, 0.9453, 0.3209], ["F", "2i", 0.2312, 0.4192, 0.4413], ["F", "2i", 0.2692, 0.0853, 0.5735], ["F", "2i", 0.3792, 0.5566, 0.7005], ["F", "2i", 0.4452, 0.1263, 0.3024], ["F", "2i", 0.4403, 0.7424, 0.4399]], "relaxed_in": "r²SCAN+rVV10", "starting_structure": "a measured one from the Crystallography Open Database"}, "ground_state": {"method": "r²SCAN+rVV10", "program": "dft", "energy_above_hull_meV_per_atom": 307, "band_gap_eV": 0.95, "magnetic_order": "none"}, "notes_on_the_results": {"notes": ["The valence bands are as high at the zone-boundary point k = (0.5, −0.5, 0), to within 0.01 eV.", "Spin–orbit coupling doesn't change the gap in r²SCAN on this structure, and so is taken not to change HSE06's.", "The remaining notes are on the crystal's structure and ground state.", "Its volume ends 7% smaller than in the measured structure from which it began. The calculation leaves out thermal and zero-point expansion."]}, "run_times": {"this_property": ["HSE06 single point with band energies (38 atoms, 36 k-points, bands at 4 k-points): 37 s on 32 vCPUs (Intel Xeon).", "r²SCAN single point, 2 runs (38 atoms): 4 s (24 k-points) and 8 s (84 k-points) on 16 vCPUs (AMD EPYC).", "r²SCAN single point with band energies, 3 runs (38 atoms, 60 k-points): from 20 s (bands at 45 k-points) to 45 s (bands at 154 k-points) on 16 vCPUs (Intel Xeon), summing to 93 s.", "r²SCAN+SOC single point with band energies (38 atoms, 36 k-points, with a search for the band edges over many further k-points): 20 s on 16 vCPUs (AMD EPYC).", "Together these used 53 vCPU-minutes.", "Of these, the runs added for a study of the band edges with spin–orbit coupling (methods run: r²SCAN, r²SCAN+SOC) used 33 vCPU-minutes.", "A calculation may also rest on runs that weren't added for it."]}}